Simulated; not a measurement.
{"formula": "CuBr", "space_group": "F-43m", "property": "an insulator's optical gap, which is its quasiparticle gap less the exciton's binding", "method": {"name": "G₀W₀ with the Wannier–Mott model, starting from the crystal as relaxed in r²SCAN", "program": "dft", "as_run": ["Optical gap by G₀W₀, with the Wannier–Mott model in place of the Bethe–Salpeter equation, in the DFT code, from r²SCAN's states on its structure from r²SCAN. Spin–orbit coupling, phonons and the ions' screening are left out."], "by_quantity": ["optical gap: G₀W₀ and the Wannier–Mott model, for the lowest exciton, which may be dark or indirect; with the binding by the Wannier–Mott model"], "in_general": "The lowest singlet exciton's binding energy is taken off G₀W₀'s gap from r²SCAN. Spin–orbit coupling, phonons and the ions' screening are left out. The result missed 45 measured optical gaps above 3 eV by 0.4 eV on average, against HSE06's 0.8. It averaged 0.3 eV too low above 5 eV. Those tests extrapolated the basis, where this calculation takes the DFT code's correction for it, and their errors needn't hold where compact d or f levels form a band edge. The DFT code calculates the quasiparticle levels and solves the equation. Our own scripts extrapolate both in k-points, apply the DFT code's correction for the incomplete basis, subtract the binding from the gap, and use the Wannier–Mott formula for an exciton that is too wide.", "caveats": ["No parameter was fitted to measurement, but r²SCAN is G₀W₀'s usual start here because it came nearest to measured gaps in tests, which may have included this crystal."]}, "notes": ["Optical gap by G₀W₀, with the Wannier–Mott model in place of the Bethe–Salpeter equation, in the DFT code, from r²SCAN's states on its structure from r²SCAN. Spin–orbit coupling, phonons and the ions' screening are left out."], "caution": "Some of these results are doubtful; see the notes after them.", "structure": {"cell": {"a": 5.656}, "sites": [["Cu", "4a", 0, 0, 0], ["Br", "4c", 0.25, 0.25, 0.25]], "relaxed_in": "r²SCAN", "starting_structure": "a measured one from the Crystallography Open Database"}, "values": {"optical_gap_by_G₀W₀_and_the_Wannier–Mott_model_in_eV": "2.37 (with the binding by the Wannier–Mott model)", "energy_of_the_lowest_direct_exciton_by_G₀W₀_and_the_Wannier–Mott_model_in_eV": 2.37, "excess_of_the_least_direct_gap_over_the_band_gap_by_G₀W₀_before_the_exciton_in_eV": 0, "binding_energy_of_the_exciton_that_the_optical_gap_counts_in_eV": "0.08 (by the Wannier–Mott model)", "band_gap_by_G₀W₀_before_the_exciton_in_eV": 2.45, "is_found_to_have_a_dark_or_weak_lowest_exciton_with_no_bright_line_within_0.4_eV_(counted_as_no_if_its_brightness_isn't_calculated)": false}, "notes_on_the_results": {"notes": ["Band gap by G₀W₀: 2.45 eV, direct, at Γ.", "The bands' curvature at r²SCAN's least direct gap suggests an exciton with a radius of 19 Å, too wide for the equation's k-meshes, so the equation wasn't tried. The Wannier–Mott model stands in, with r²SCAN's masses and an electronic permittivity of 5.10 by perturbation theory. It gives a binding energy of 0.08 eV. The exciton's brightness isn't calculated.", "Optical gap: 2.37 eV, with a numerical error of about 0.30 eV. That error's share from the basis isn't measured for this crystal, but is taken as 40% of G₀W₀'s correction for it, and at least 0.25 eV.", "The compact d levels of Cu converge very slowly with the basis in GW, so where they form a band edge, the gap rests on the DFT code's correction for that basis, and may be off by a few tenths of an eV."], "on_the_method": {"caveats": ["The bands' curvature at r²SCAN's least direct gap suggests an exciton with a radius of 19 Å, too wide for the equation's k-meshes, so the equation wasn't tried. The Wannier–Mott model stands in, with r²SCAN's masses and an electronic permittivity of 5.10 by perturbation theory. It gives a binding energy of 0.08 eV.", "The compact d levels of Cu converge very slowly with the basis in GW, so where they form a band edge, the gap rests on the DFT code's correction for that basis, and may be off by a few tenths of an eV."], "uncertainty_of_the_calculation": {"optical gap": "0.3 eV"}}}, "run_times": {"this_calculation": ["G₀W₀@r²SCAN quasiparticle energies with their ground state, 3 runs (2 atoms, 116 bands, 100 eV screening cutoff): from 65 s (7×7×7 k-mesh) to 11 min (9×9×9 k-mesh) on 4 vCPUs (Intel Xeon), summing to 14 min.", "G₀W₀@r²SCAN quasiparticle energies without the basis correction, with their ground state (2 atoms, 9×9×9 k-mesh, 116 bands, 100 eV screening cutoff): 2.1 min on 4 vCPUs (Intel Xeon).", "G₀W₀@r²SCAN quasiparticle energies with the basis correction, with their ground state (2 atoms, 9×9×9 k-mesh, 82 bands, 100 eV screening cutoff): 1.9 min on 4 vCPUs (Intel Xeon).", "r²SCAN single point with band energies, 2 runs (2 atoms, bands at 53 k-points): 2 s (8×8×8 k-mesh) and 7 s (1,024 k-points) on 4 vCPUs (Intel Xeon).", "r²SCAN DFPT permittivity and Born charges with their ground state (2 atoms, 1,024 k-points, 2,048-point k-mesh for the field's response in a reduced basis, 3,240-point k-mesh for the sum of the electric susceptibility): 61 s on 4 vCPUs (Intel Xeon).", "Together these used 75 vCPU-minutes."]}}